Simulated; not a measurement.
{"formula": "CaN", "space_group": "C2/m", "property": "electronic permittivity and Born charges", "method": {"name": "HSE06 perturbation theory, with the ions held, on the structure from r²SCAN, in its magnetic order and averaged over that order's domains", "program": "dft", "known_error": "In our tests of HSE06 on 15 magnetic insulators, beside four in which it gave no value or didn't finish, the electronic permittivity was typically 6% from the measured one, and no crystal's mean error was much over 10%, except in two compounds of Eu, whose values were 20 and 51% too high."}, "notes": ["The indices and the reflectance, at normal incidence, hold well below the gap and above the vibrations, and the polarisability is by Clausius and Mossotti's relation. A single permittivity is a mean over directions, and the single index and the reflectance follow from the mean electronic permittivity. The principal indices are listed lowest first, and the birefringence is their spread.", "Tensors have x along a and y in the plane of a and b, and a Born tensor is that of the atom at its site's listed position, with a row for each direction of the field. An element's sites are numbered in the structure's order.", "The structure's stability wasn't tested in HSE06.", "The remaining notes are on the crystal's structure and ground state.", "r²SCAN can choose the wrong magnetic order, or give one to a crystal that really has none."], "caution": "Some of these results are doubtful; see the notes after them.", "structure": {"cell": {"a": 12.659, "b": 3.552, "c": 6.264, "beta": 94.73}, "sites": [["Ca", "4i", 0.1455, 0, 0.4135], ["Ca", "4i", 0.3414, 0, 0.1143], ["N", "4i", 0.2589, 0, 0.7522], ["N", "4i", 0.4761, 0, 0.4093]], "relaxed_in": "r²SCAN", "starting_structure": "a guess, made by putting other elements into another crystal's structure, and relaxing or resizing it with learned potentials"}, "values": {"electronic_permittivity": 6.02, "refractive_index": 2.45, "principal_refractive_indices": [2.215, 2.542, 2.585], "birefringence": 0.37, "reflectance_below_the_gap": 0.177, "electronic_polarisability_Å3_per_formula_unit": 5.24, "electronic_permittivity_tensor": [[4.93, 0, -0.22], [0, 6.46, 0], [-0.22, 0, 6.66]], "born_charges_e": [{"site": "Ca1", "mean": 1.97, "tensor": [[2.1, 0, -0.32], [0, 2.35, 0], [-0.23, 0, 1.46]]}, {"site": "Ca2", "mean": 2.13, "tensor": [[1.61, 0, 0.27], [0, 2.14, 0], [0.46, 0, 2.65]]}, {"site": "N1", "mean": -2.84, "tensor": [[-2.17, 0, 0.09], [0, -3.33, 0], [0.14, 0, -3.02]]}, {"site": "N2", "mean": -1.27, "tensor": [[-1.54, 0, -0.04], [0, -1.17, 0], [-0.37, 0, -1.09]]}]}, "ground_state": {"method": "r²SCAN", "program": "dft", "energy_above_hull_meV_per_atom": 0, "magnetic_order": "antiferromagnetic"}, "notes_on_the_results": {"notes": ["Where the gap without exact exchange is narrow or closed, as it is here, HSE06's electronic permittivity can be far off.", "The remaining notes are on the crystal's structure and ground state.", "Where a spin is spread over several atoms, as here, the gap in r²SCAN was typically about half of HSE06's in our tests."]}, "run_times": {"this_property": ["HSE06 single point (16 atoms, 36 k-points, spin-polarised): 28 s on 16 vCPUs (AMD EPYC).", "HSE06 DFPT permittivity and Born charges with their ground state (16 atoms, 36 k-points, further k-points of its own for the field's response, spin-polarised): 13 min on 32 vCPUs (Intel Xeon).", "Together these used 7.1 vCPU-hours."]}}